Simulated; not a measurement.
{"material": "amorphous Si₉₅B₅ oxynitride with 59% N", "nominal_atomic_percent": {"B": 1.98, "N": 35.63, "O": 24.76, "Si": 37.62}, "how_its_cells_were_made": "The learned potential PET-MAD-S 1.6 cooled 6 melts of about 101 atoms (starting temperature 4000 to 4400 K) at 110 to 120 K/ps, with its pressure corrected to DFT's, to 45% of their starting temperature, and then to 300 K in a few ps. VASP, in r²SCAN+rVV10 without spin, then relaxed each glass's atoms and volume at 0 K. Springs kept the hot anions from pairing. So fast a quench leaves more disorder than a real glass has, and the composition may really crystallise or unmix.", "cell": "Number 2 of 6. One cell's values scatter about the glass's.", "atoms_in_the_cell": {"B": 2, "N": 36, "O": 25, "Si": 38}, "structure": {"method": "A learned potential's quench, last relaxed in r²SCAN+rVV10 by our DFT code.", "cubic_cell_side_angstrom": 10.492, "positions_angstrom": {"B": [[7.25, 0.92, 1.76], [1.57, 10.41, 6.57]], "N": [[10.49, 2.12, 1.35], [6.94, 3.52, 5.11], [10.14, 8.25, 1.88], [7.73, 1.82, 2.73], [3.7, 4.37, 6.45], [4.0, 2.19, 4.66], [2.21, 9.17, 7.01], [2.61, 1.1, 0.81], [0.89, 10.39, 2.77], [4.57, 8.77, 1.58], [7.19, 9.52, 8.86], [2.01, 4.08, 10.44], [0.96, 3.68, 6.85], [3.18, 1.95, 7.56], [4.13, 7.66, 6.99], [7.33, 8.32, 0.84], [3.92, 3.47, 1.9], [9.01, 0.78, 8.71], [6.28, 5.55, 6.97], [5.55, 2.78, 7.23], [7.25, 8.58, 3.27], [6.57, 8.4, 6.4], [2.13, 6.04, 8.1], [3.43, 6.56, 0.14], [1.9, 0.5, 5.28], [2.25, 7.44, 3.08], [0.69, 7.04, 9.93], [8.94, 3.88, 3.13], [4.91, 10.43, 7.79], [2.22, 8.79, 1.09], [0.38, 10.13, 10.4], [1.82, 6.32, 5.7], [8.84, 2.66, 6.89], [7.32, 0.73, 6.5], [5.9, 7.2, 9.08], [0.77, 0.77, 7.49]], "O": [[8.5, 6.28, 2.26], [6.21, 4.27, 2.81], [6.41, 1.51, 9.24], [4.53, 4.92, 8.88], [0.44, 5.58, 3.3], [6.1, 0.21, 1.89], [10.06, 4.67, 0.84], [9.97, 1.64, 4.14], [3.55, 0.15, 3.01], [8.89, 5.13, 6.0], [6.83, 6.3, 4.6], [4.43, 6.25, 2.48], [10.34, 7.68, 7.29], [0.65, 2.3, 9.33], [2.77, 4.68, 3.95], [4.35, 9.9, 5.34], [4.29, 2.38, 9.83], [1.78, 2.37, 3.34], [5.78, 5.24, 0.54], [8.79, 7.68, 5.17], [9.55, 9.99, 6.23], [8.04, 0.67, 0.65], [0.53, 8.56, 4.65], [8.62, 7.25, 9.24], [9.85, 5.13, 8.33]], "Si": [[5.07, 4.5, 7.45], [7.61, 0.51, 9.59], [3.51, 0.51, 4.55], [10.03, 6.75, 8.65], [3.16, 3.2, 3.44], [9.4, 2.3, 2.74], [9.96, 8.47, 5.88], [0.93, 8.64, 3.04], [3.98, 2.72, 6.26], [0.98, 1.08, 3.99], [1.54, 2.31, 7.74], [7.23, 7.87, 4.83], [6.53, 9.91, 7.31], [5.73, 7.17, 7.34], [9.73, 4.13, 6.99], [9.02, 0.88, 7.0], [2.08, 5.89, 9.83], [4.88, 1.58, 8.51], [0.67, 8.47, 0.44], [0.96, 0.66, 1.23], [6.19, 9.05, 1.94], [7.14, 2.42, 6.41], [3.35, 10.05, 1.5], [0.09, 0.63, 9.1], [7.27, 8.04, 9.66], [3.24, 2.74, 0.49], [8.45, 7.88, 2.08], [5.03, 4.86, 1.93], [1.86, 6.05, 4.0], [7.28, 5.14, 5.63], [3.94, 9.37, 6.85], [2.41, 7.39, 6.97], [0.47, 3.43, 0.31], [7.33, 3.35, 3.44], [3.42, 7.44, 1.72], [4.94, 6.09, 9.94], [9.66, 5.18, 2.38], [2.13, 4.99, 6.74]]}}, "density": {"method": "The volume that VASP's r²SCAN+rVV10 gave after the learned potential's quench.", "known_error": "It was 4% from the measured density (root mean square) in 45 oxide glasses and dense films.", "g_per_cm3": 2.87}, "thermal_conductivity": {"method": "Calculated by the harmonic theory of Allen and Feldman, in r²SCAN+rVV10 without spin, by our plane-wave PAW DFT code. That relaxed the cell's atoms again at its volume, to 0.003 eV/Å, and found its force constants by perturbation theory, at 500 eV and Γ. They were interpolated to 4×4×4 wavevectors, with the long-ranged forces of the Born charges. A mode's diffusivity sums its couplings to the others by the heat flux, and we gave that sum's delta function a Gaussian's standard deviation of 1.8 meV, which is four spacings of the lower half of the modes. The modes have Bose–Einstein statistics, and the structure is frozen at every temperature. Anharmonicity, the long free paths of sound waves, any electrons' heat and a film's interfaces are left out.", "known_error": "It usually reads low, and it failed its check on films. For about 55 bulk oxide glasses at room temperature, it gave a median 0.8 of the measured value, and 0.65 to 1.1 for eight in ten. About a quarter of those were measured as diffusivities, which we multiplied by our own heat capacities. For 19 oxide and nitride films the median was 0.8 too, but that range was 0.5 to 1.6, and it predicted the changes between one laboratory's films no better than assuming none. In–Zn and In–Ga–Zn oxides read 0.45 to 0.75, and no oxide of Hf or Zr could be checked. Other temperatures are nearly unchecked, and the cold values can be much lower still, as Si₃N₄'s was at 100 K.", "cautions": ["Some of these results are doubtful; see the notes after them."], "at_300_k_w_per_m_k": 1.33, "along_x_y_and_z_at_300_k_w_per_m_k": [1.3, 1.47, 1.21], "by_temperature_w_per_m_k": {"100 K": 0.494, "150 K": 0.792, "200 K": 1.02, "250 K": 1.2, "300 K": 1.33, "400 K": 1.51, "500 K": 1.62, "600 K": 1.69}, "notes_on_the_results": {"cautions": ["In this cell, halving or doubling the Gaussian changes the value at 100 K by 12%."]}}, "dielectric_response": {"method": "Perturbation theory in r²SCAN+rVV10 by our DFT code, on a shifted 2×2×2 mesh, with the ions' part from the harmonic modes at Γ. One soft mode can dominate that part in a cell.", "known_error": "These weren't themselves checked against measurements. In 356 oxide cells both constants were a median 2% above those of a method in VASP, whose static constant erred by about 25% against measured oxides. That one was 1.6 to 1.8 times too high for five of nine films with much La or Zr, and only 0.4 to 0.6 of the four highest measured constants, those of Nb₂O₅, SrTa₂O₆, LaLuO₃ and a bismuth borate.", "electronic_dielectric_constant": 3.39, "static_dielectric_constant": 7.25, "mean_born_charges_e": {"B": 2.42, "N": -2.3, "O": -1.93, "Si": 3.32}}, "run_times": ["r²SCAN+rVV10 relaxation, perturbation theory with a field and Allen–Feldman sums in our DFT code (101 atoms): 344 s on 16 vCPUs (AMD EPYC)."]}